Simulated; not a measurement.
{"formula": "MnIn2TiO6", "space_group": "R3", "property": "dielectric response", "method": {"name": "r²SCAN+U (U = 1.7 eV on Mn and 1.4 eV on Ti) finite displacements for the vibrations and the Born charges, by forces and Berry phases, and HSE06 perturbation theory for the electronic permittivity, at 0 K, in its magnetic order", "program": "dft", "known_error": "In our tests of this method on magnetic insulators in which HSE06 gave a value, most of them with a U, the electronic permittivity was typically 5% from the measured one (12 crystals, whose mean errors reached 10%), and the static one typically 7% (15, many measured at room temperature, whose mean errors reached 21%)."}, "notes": ["Perturbation theory here doesn't take r²SCAN with spin, so the electronic permittivity is HSE06's, on the same structure.", "The indices and the reflectance, at normal incidence, hold well below the gap and above the vibrations, and the polarisability is by Clausius and Mossotti's relation. A single permittivity is a mean over directions, and the single index and the reflectance follow from the mean electronic permittivity. The principal indices are listed lowest first, and the birefringence is their spread.", "Tensors have x along a and y in the plane of a and b, and a Born tensor is that of the atom at its site's listed position, with a row for each direction of the field. An element's sites are numbered in the structure's order.", "The listed frequencies are harmonic, at Γ and transverse, with each degenerate set given once. Stability away from Γ wasn't calculated.", "The static permittivity is for a cell that keeps its shape, so it leaves out any part from a piezoelectric strain.", "The remaining notes are on the crystal's structure and ground state.", "In our tests on oxides of divalent Mn or Ni, the gap in r²SCAN with a U was mostly too narrow, by up to 1.8 eV.", "r²SCAN+U can choose the wrong magnetic order, or give one to a crystal that really has none."], "caution": "The crystal's structure or ground state is in some doubt; see the notes after the results.", "values": {"static_permittivity": 17.7, "electronic_permittivity": 4.63, "ionic_permittivity": 13.1, "refractive_index": 2.15, "principal_refractive_indices": [2.097, 2.178, 2.178], "birefringence": 0.081, "reflectance_below_the_gap": 0.133, "electronic_polarisability_Å3_per_formula_unit": 15.5, "static_permittivity_tensor": [[17.0, 0, 0], [0, 17.0, 0], [0, 0, 19.2]], "electronic_permittivity_tensor": [[4.74, 0, 0], [0, 4.74, 0], [0, 0, 4.4]], "born_charges_e": [{"site": "Mn", "mean": 2.53, "tensor": [[2.59, 0.13, 0], [-0.13, 2.59, 0], [0, 0, 2.41]]}, {"site": "In1", "mean": 3.36, "tensor": [[3.67, -0.11, 0], [0.11, 3.67, 0], [0, 0, 2.74]]}, {"site": "In2", "mean": 3.52, "tensor": [[3.34, -0.17, 0], [0.17, 3.34, 0], [0, 0, 3.88]]}, {"site": "Ti", "mean": 5.25, "tensor": [[5.5, 0.2, 0], [-0.2, 5.5, 0], [0, 0, 4.77]]}, {"site": "O1", "mean": -2.37, "tensor": [[-2.1, 0.34, -0.51], [0.33, -2.61, 0.2], [-0.55, 0.13, -2.38]]}, {"site": "O2", "mean": -2.52, "tensor": [[-2.21, -0.56, -0.6], [-0.52, -3.12, -0.65], [-0.74, -0.75, -2.22]]}], "infrared_active_frequencies_cm-1": [130, 173, 175, 207, 223, 233, 273, 317, 359, 380, 391, 422, 446, 474, 492, 576, 594, 649], "permittivity_that_each_adds": [0.13, 0.31, 0.25, 0.0, 3.12, 1.9, 0.6, 1.86, 0.69, 0.05, 0.86, 1.97, 0.23, 0.44, 0.66, 0.02, 0.01, 0.03], "other_optical_frequencies_cm-1": [], "highest_polar_longitudinal_frequency_cm-1": 691}, "structure": {"cell": {"a": 5.357, "c": 14.28}, "sites": [["Mn", "3a", 0, 0, 0], ["In", "3a", 0, 0, 0.2196], ["In", "3a", 0, 0, 0.7201], ["Ti", "3a", 0, 0, 0.5086], ["O", "9b", 0.0075, 0.7182, 0.6071], ["O", "9b", 0.0333, 0.3328, 0.1141]], "relaxed_in": "r²SCAN+U (U = 1.7 eV on Mn and 1.4 eV on Ti)", "starting_structure": "a calculated one from the Alexandria database"}, "ground_state": {"method": "r²SCAN+U", "program": "dft", "energy_above_hull_meV_per_atom": 54, "magnetic_order": "ferromagnetic", "kind_of_order_is_decided_in_this_method": false}, "notes_on_the_results": {"notes": ["Of the 13.1 that the ions add to the mean permittivity, 3.12 comes from the vibration at 223 cm⁻¹ (kinetic energy 58% O and 35% In), 1.97 from that at 422 cm⁻¹ (81% O and 16% Ti) and 1.90 from that at 233 cm⁻¹ (72% O and 15% In). The lowest vibration that adds 0.1 or more is at 130 cm⁻¹ (65% In, 19% Mn and 10% Ti), and adds 0.13. The polar vibrations' mean frequency, weighted by what each adds and taken over inverse squares, is 271 cm⁻¹.", "The lowest optical vibration's kinetic energy is 65% In, 19% Mn and 10% Ti, and the highest one's 99% O.", "For comparison, the crystal was relaxed again and calculated wholly in PBEsol, with a U of 3.9 eV on Mn. Its volume there is 0.3% smaller. Its gap on the k-mesh is then 1.39 eV. That gives a mean electronic permittivity of 5.61 and a static one of 19.7, with the lowest vibration at 125 cm⁻¹. That relaxation, and any run in PBEsol with phonons or Berry phases, count in this record's times, but not in its values.", "The remaining notes are on the crystal's structure and ground state.", "The magnetic order is undecided, since the lowest states are too close to rank with confidence.", "The gap depends on the order: in r²SCAN+U and on the same k-points, another state, with opposed spins and no net moment, has a gap that is 0.29 eV wider."]}, "run_times": {"this_property": ["r²SCAN+U finite-difference Γ-point phonons with their ground state (10 atoms, 5×5×5 k-mesh, spin-polarised): 2.5 min on 16 vCPUs (Intel Xeon).", "r²SCAN+U single point with Berry-phase polarisation (10 atoms, 6×6×6 k-mesh, spin-polarised): 14 s on 4 vCPUs (AMD EPYC).", "r²SCAN+U single point with Berry-phase polarisation, 20 runs (10 atoms, 6×6×6 k-mesh, spin-polarised): 10 to 49 s each on 16 vCPUs, summing to 6.6 min.", "HSE06 single point (10 atoms, 50 k-points, spin-polarised): 25 s on 16 vCPUs (Intel Xeon).", "HSE06 DFPT permittivity and Born charges with their ground state (10 atoms, 50 k-points, further k-points of its own for the field's response, spin-polarised): 3.1 min on 16 vCPUs (Intel Xeon).", "PBEsol+U single point, 2 runs (10 atoms, spin-polarised): 7 s (98 k-points) and 16 s (7×7×7 k-mesh) on 4 vCPUs (Intel Xeon).", "PBEsol+U relaxation (10 atoms, 98 k-points, spin-polarised, 5 steps): 11 s on 4 vCPUs (Intel Xeon).", "PBEsol+U single point with band energies (10 atoms, 7×7×7 k-mesh, bands at 92 k-points, spin-polarised): 12 s on 16 vCPUs (AMD EPYC).", "PBEsol+U single point with band energies, 2 runs (10 atoms, 7×7×7 k-mesh, spin-polarised): 19 s (bands at 7 k-points) and 21 s (bands at 17 k-points) on 4 vCPUs (Intel Xeon).", "PBEsol+U DFPT Γ-point phonons, permittivity and Born charges with their ground state (10 atoms, 5×5×5 k-mesh, further k-points of its own for the field's response, spin-polarised): 62 s on 16 vCPUs (Intel Xeon).", "Together these used 3.8 vCPU-hours."]}}